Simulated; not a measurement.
{"formula": "Y3Ag3ZrTe8", "space_group": "R-3m", "property": "lattice thermal conductivity", "of": {"temperature_K": 300}, "method": {"name": "harmonic phonons by finite displacements in r²SCAN+rVV10", "program": "Our DFT code for the forces and phonopy 4.13 for the interpolation, with our own scripts for the force constants and sums", "known_error": "In our tests of r²SCAN, 11 of 136 crystals with a measured structure had an imaginary mode, and in 7 crystals whose lowest mode was at 20i to 73i cm⁻¹, VASP's lay within 9 cm⁻¹ of it."}, "notes": ["The values leave out spin–orbit coupling.", "The remaining notes are on the crystal's structure and ground state.", "r²SCAN+rVV10 puts Cu's and Ag's filled d levels too high, so such a compound's gap is typically 0.6 to 1.1 eV too narrow, and can close.", "With spin–orbit coupling a gap in r²SCAN+rVV10 is usually too narrow, so it needn't be nearer the real one than the gap without."], "caution": "Some of these results are doubtful; see the notes after them.", "structure": {"cell": {"a": 8.616, "c": 21.084}, "sites": [["Ag", "9d", 0.5, 0, 0.5], ["Y", "9e", 0.5, 0, 0], ["Zr", "3a", 0, 0, 0], ["Te", "6c", 0, 0, 0.2474], ["Te", "18h", 0.1605, 0.8395, 0.082]], "relaxed_in": "r²SCAN+rVV10", "starting_structure": "a calculated one from the Alexandria database"}, "values": {"conductivity_W_per_m_K": null}, "ground_state": {"method": "r²SCAN+rVV10", "program": "our DFT code", "energy_above_hull_meV_per_atom": 72, "magnetic_order": "none"}, "notes_on_the_results": {"notes": ["No conductivity was calculated, since the Boltzmann equation needs every phonon to be real.", "There are imaginary modes at 2 of the 4 wavevectors that were calculated. The lowest calculated mode is 30i cm⁻¹ at Γ. It has 55% of its kinetic energy on Ag, 29% on Te and 16% on Y. Ag moves furthest. So the crystal would distort at 0 K, unless zero-point motion prevents it. Heat can make such a structure stable, which harmonic phonons can't show."]}, "run_times": {"this_property": ["Our DFT code, r²SCAN+rVV10 single point, 50 runs: from 10 s (15 atoms, 128 k-points) to 3.7 min (30 atoms, 64 k-points) on 16 vCPUs, summing to 66 min.", "Our DFT code, r²SCAN DFPT permittivity and Born charges with their ground state (15 atoms, 108 k-points, 6×6×6 k-mesh for the density and further k-points of its own for the field's response): 3.5 min on 16 vCPUs (Intel Xeon).", "phonopy, phonon spectrum and thermal properties from given force constants (15 atoms): 2 s on 4 vCPUs (AMD EPYC).", "phonopy, phonon density of states from given force constants (15 atoms): 1 s on 4 vCPUs (AMD EPYC).", "Together these used 19 vCPU-hours."]}}